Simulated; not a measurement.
{"formula": "SrCoO3", "space_group": "Pna2_1", "property": "relaxed structure and formation energy", "method": {"name": "r²SCAN+U (U = 2.3 eV on Co)", "program": "dft", "known_error": "On oxides and halides with a U in our tests, it missed measured formation enthalpies by 0.03 eV per atom and volumes by 1% on average. Its competing phases and elements may have used one too. Put on one zero, their energies agreed within 0.13 meV per atom in nine of ten, but about one magnetic run in fifty ended in another state."}, "notes": ["A learned potential took the relaxation's first steps, and DFT finished it. No distortion of lower symmetry was looked for, except any that an order of spins or orbitals brings, so the crystal may be unstable against one.", "The hull is built from a list of measured and predicted phases of these elements, in the same method. Most of those were relaxed by a learned potential and then loosely by DFT, which in a few left the potential's cell as it was.", "The energies of the metals with a U, and of O₂, F₂ and Cl₂, each have a shift that is fitted to measured formation enthalpies.", "A label such as O1 counts that element's sites, in the structure's order.", "The formation energy is relative to fcc Sr (ferromagnetic in r²SCAN, unlike the real metal; the moments lower that metal by about 8 meV per Sr atom), Co's fitted energy and O₂'s fitted energy.", "In our tests on oxides, the gap in r²SCAN with a U missed measured ones by 0.5 eV on average, and was about as often too wide as too narrow.", "r²SCAN+U can choose the wrong magnetic order, or give one to a crystal that really has none.", "With a U, an order of the d orbitals can distort a crystal far more than it really does."], "caution": "Some of these results are doubtful; see the notes after them.", "values": {"formation_energy_eV_per_atom": -1.945, "energy_above_hull_meV_per_atom": 1, "band_gap_eV": 1.74, "gap_is_direct": true, "least_direct_gap_eV": 1.74, "density_g_per_cm3": 5.31, "volume_Å3_per_atom": 12.16, "magnetic_order": "antiferromagnetic", "kind_of_order_is_decided_in_this_method": false, "net_moment_μB_per_formula_unit": 0.0, "dimensions_of_bonding": 3, "is_polar": false, "nearest_neighbours_Å": {"Co–O": 1.83, "Sr–O": 2.54}, "neighbours": {"Sr": "9 O at 2.54 to 2.77 Å [3 more O at 3.31 to 3.40 Å]", "Co": "6 O at 1.83 to 1.91 Å [CoO₆ octahedron, angles 81 to 98°]", "O1": "2 Co at 1.83 and 1.91 Å (81° apart) and 3 Sr (1 at 2.55, 1 at 2.73 and 1 at 2.74 Å)", "O2": "2 Co at 1.86 and 1.88 Å (81° apart) and 3 Sr (1 at 2.54, 1 at 2.75 and 1 at 2.77 Å)", "O3": "2 Co at 1.85 and 1.89 Å (81° apart) and 3 Sr (1 at 2.61, 1 at 2.71 and 1 at 2.72 Å)"}, "shortest_distances_of_other_pairs_Å": {"Co–Co": 2.42, "Sr–Co": 3.18, "Sr–Sr": 3.89}, "lowest_mixture_of_other_formulas": [{"formula": "Sr6Co5O15", "space_group": "R3", "share_of_atoms": 0.473, "formation_energy_eV_per_atom": -2.112, "structure_is_from": "the Materials Project"}, {"formula": "SrCo3O6", "space_group": "C2", "share_of_atoms": 0.364, "formation_energy_eV_per_atom": -1.619, "structure_is_by_analogy": true}, {"formula": "SrO2", "space_group": "C2/c", "share_of_atoms": 0.164, "formation_energy_eV_per_atom": -2.196, "structure_is_from": "OQMD"}], "energy_above_that_mixture_meV_per_atom": 1}, "measured": ["Measured on SrCoO3 (perovskite, Pm-3m): density 5.605 g/cm³ (from unit-cell volume).", "Measured on SrCoO3 (cubic perovskite, Pm-3m): saturation moment per atom 0.5 μB.", "Measured on SrCoO3 (Pm-3m): volume 11.23 Å³/atom (diffraction)."], "structure": {"cell": {"a": 4.849, "b": 9.239, "c": 5.43}, "sites": [["Sr", "4a", 0.2473, 0.085, 0], ["Co", "4a", 0.098, 0.7496, 0.0015], ["O", "4a", 0.1399, 0.3273, 0.2744], ["O", "4a", 0.1477, 0.0957, 0.5021], ["O", "4a", 0.159, 0.3273, 0.7287]], "relaxed_in": "r²SCAN+U (U = 2.3 eV on Co)", "before_relaxation": {"source": "a guess, made by putting other elements into another crystal's structure, and relaxing or resizing it with learned potentials", "space_group": "Pnma", "cell": {"a": 4.765, "b": 5.42, "c": 9.23}, "sites": [["Sr", "4c", 0.2464, 0.25, 0.0847], ["Co", "4c", 0.0901, 0.25, 0.7494], ["O", "4c", 0.3442, 0.25, 0.5952], ["O", "8d", 0.1578, 0.5206, 0.3286]]}}, "notes_on_the_results": {"notes": ["The lowest orders lie so close that the rougher and the final runs rank them differently, so the kind of order isn't decided.", "The crystal's structure is within 0.1 Å of space group Pnma.", "The crystal's relaxation began in space group Pnma with 20 atoms in the primitive cell, and didn't keep that symmetry.", "Through its 9 O, Sr shares faces with 3 Co, edges with 6 Sr and 3 Co, and corners with 6 Sr and 3 Co. Through its 6 O, Co shares faces with 3 Sr and 2 Co, edges with 3 Sr, and corners with 3 Sr.", "The SrO₂ in the mixture lies 9 meV per atom below a measured form, which is in space group I4/mmm (COD 1010114).", "Another structure of this formula, one built by analogy with a form of BaCoO₃, in space group P6_3/mmc, lies 17 meV per atom above the crystal.", "Another structure of this formula, a measured one (COD 1551939) in space group Pm-3m, lies 84 meV per atom above the crystal.", "The pattern of the opposed spins is in doubt, since the order that was lowest in rougher runs seems to lack a change of structure by which the ground state gained.", "Occupations of the d shells' natural orbitals, out of 1 for each spin, with U = 2.3 eV on Co: Co, majority 1.00 × 2, 0.99, 0.55, 0.53 and minority 1.00, 0.98, 0.48, 0.39, 0.22.", "The electrons with a U may settle in several states, and this is the lowest that a search found in this cell. The orbitals with a U have less symmetry than the starting structure, and the atoms were free to follow.", "The band gap is direct, at Γ. The conduction bands are as low at the zone-boundary point k = (0, 0.5, 0), to within 0.01 eV. Here k is in the reciprocal axes of the conventional cell."]}, "run_times": {"relaxation_and_ground_state": ["The learned potential PET-OMat, first guess at the structure, which DFT may not use (20 atoms): 9 s on 4 vCPUs (Intel Xeon).", "r²SCAN+U single point, 16 runs (20 atoms): from 10 s (48 k-points, light settings) to 67 s (48 k-points, spin-polarised) on 4 vCPUs (AMD EPYC), summing to 8.9 min.", "r²SCAN+U single point, 22 runs (spin-polarised): from 14 s (40 atoms, 24 k-points, light settings) to 1.7 min (40 atoms, 96 k-points) on 16 vCPUs (AMD EPYC), summing to 11 min.", "r²SCAN+U search for the lowest filling of the orbitals, 3 runs (20 atoms, 12 k-points, spin-polarised, light settings): 4.2 to 8.5 min each on 4 vCPUs (AMD EPYC), summing to 20 min.", "r²SCAN+U search for the lowest filling of the orbitals (40 atoms, 9 k-points, spin-polarised, light settings): 3.3 min on 16 vCPUs (AMD EPYC).", "r²SCAN+U relaxation, 9 runs (spin-polarised): from 16 s (20 atoms, 48 k-points, 6 steps) to 7.8 min (40 atoms, 96 k-points, 6 steps) on 16 vCPUs (AMD EPYC), summing to 33 min.", "r²SCAN+U single point (20 atoms, 36 k-points, spin-polarised): 49 s on 4 vCPUs (AMD EPYC).", "r²SCAN+U single point with band energies, 2 runs (20 atoms, 150 k-points, spin-polarised): 51 s (bands at 29 k-points) and 1.8 min (bands at 143 k-points) on 16 vCPUs (AMD EPYC).", "Together these used 15 vCPU-hours."]}}